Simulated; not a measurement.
{"formula": "Fe2CuAl2", "space_group": "R-3m", "property": "plasma frequency and Fermi velocity", "method": {"name": "r²SCAN", "program": "The DFT code and BoltzTraP2 26.3.1", "known_error": "In our tests on 28 metals, its plasma frequencies missed the measured ones by 13% in the median and were mostly too high, most of all in the magnets Fe and FeSn, at 1.7 and 2.6 times the measured."}, "notes": ["BoltzTraP2 interpolated the bands from 198 irreducible k-points. The sums over the Fermi surface are at 300 K, without spin–orbit coupling. The plasma frequency is Drude's, unscreened. All electrons are taken to have one mean free path λ, which isn't calculated. Correlations that make electrons heavier are left out.", "These are the figures of the magnetic order that is given, and can change much with that order.", "The remaining notes are on the crystal's structure and ground state.", "r²SCAN puts the magnetic metals Cr, Fe and Co too low in energy beside many of their compounds, so one that has been made can seem unstable, most of all where that element is among its competing phases.", "r²SCAN can give a metal moments that are too large, or that the real one lacks, and can choose the wrong order."], "structure": {"cell": {"a": 4.086, "c": 13.001}, "sites": [["Fe", "6c", 0, 0, 0.193], ["Cu", "3a", 0, 0, 0], ["Al", "6c", 0, 0, 0.3977]], "relaxed_in": "r²SCAN", "starting_structure": "a calculated one from the Alexandria database"}, "values": {"plasma_frequency_eV": 3.29, "rms_fermi_velocity_1e5_m_per_s": 3.8, "resistivity_times_mean_free_path_1e-16_ohm_m2": 19.2, "lowest_plasma_frequency_eV": 1.97, "highest_plasma_frequency_eV": 3.78, "resistivity_times_mean_free_path_along_best_axis_1e-16_ohm_m2": 15.1, "resistivity_times_mean_free_path_along_worst_axis_1e-16_ohm_m2": 42.3}, "ground_state": {"method": "r²SCAN", "program": "dft", "energy_above_hull_meV_per_atom": 43, "magnetic_order": "antiferromagnetic"}, "notes_on_the_results": {"notes": ["The plasma frequency is 3.78 eV in the ab plane and 1.97 along c, with a root mean square of 3.29. On their own k-mesh, these sums have 0.36 states per eV and atom at the Fermi level.", "The resistivity times λ is 15.1 × 10⁻¹⁶ Ω m² in the ab plane and 42.3 along c, with a harmonic mean of 19.2."]}, "run_times": {"this_property": ["r²SCAN single point with band energies, 3 runs (10 atoms, 722 k-points, spin-polarised): from 17 s (bands at 198 k-points) to 24 s (bands at 80 k-points) on 16 vCPUs, summing to 63 s.", "BoltzTraP2, band interpolation and Boltzmann transport, 2 runs (10 atoms, 14 bands): 6 s (80 irreducible k-points) and 6 s (198 irreducible k-points) on 4 vCPUs (AMD EPYC).", "Together these used 18 vCPU-minutes."]}}